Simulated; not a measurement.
{"formula": "Sn2VF6", "space_group": "P-3m1", "property": "altermagnetism and spin splitting", "method": {"name": "r²SCAN+U (U = 1 eV on V)", "program": "dft", "known_error": "Its classing of a given order agreed with a second analysis for all 137 antiferromagnets in our tests, so it is as sure as the calculated order and structure."}, "notes": ["In the calculated order, spins are opposed in all of the V–V pairs at 4.51 Å and in none at 5.99 Å. The real crystal's pattern can be another.", "The values leave out spin–orbit coupling.", "The remaining notes are on the crystal's structure and ground state.", "In our tests on five chlorides and bromides, the gap in r²SCAN with a U was up to 1.5 eV too narrow. We have tested no fluoride, whose gap may be several eV too narrow.", "r²SCAN+U can choose the wrong magnetic order, or give one to a crystal that really has none."], "caution": "The crystal's structure or ground state is in some doubt; see the notes after the results.", "structure": {"cell": {"a": 5.994, "c": 4.508}, "sites": [["Sn", "2d", "1/3", "2/3", 0.473], ["V", "1a", 0, 0, 0], ["F", "6i", 0.1735, 0.8265, 0.7575]], "relaxed_in": "r²SCAN+U (U = 1 eV on V)", "starting_structure": "a calculated one from the Alexandria database"}, "values": {"is_altermagnet": false, "largest_spin_moment_within_a_sphere_μB": 2.31}, "ground_state": {"method": "r²SCAN+U", "program": "dft", "energy_above_hull_meV_per_atom": 103, "magnetic_order": "antiferromagnetic"}, "notes_on_the_results": {"notes": ["It isn't an altermagnet, since a translation takes one spin's atoms to the other's, which makes the two spins' bands the same at every k-point. None of the orders that were searched is one.", "The remaining notes are on the crystal's structure and ground state.", "The crystal's relaxation moved far from the starting structure.", "The crystal's relaxation began in space group P-3 with 9 atoms in the primitive cell, and ended within 0.03 Å of the higher symmetry of space group P-3m1."]}}